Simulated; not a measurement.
{"formula": "C14H16O4Se", "space_group": "C2/c", "property": "orbital make-up of the electronic states", "method": {"name": "r²SCAN+rVV10, with Löwdin's projections of the states", "program": "our DFT code", "known_error": "In our tests on 61 crystals, our DFT code and VASP agreed within 0.05 eV on a centre and 1 point on a share nine times in ten, but another choice of orbitals often changes a share by 10 to 60% of itself, and typically moves a centre by 0.1 eV, or by 0.3 for an early metal's d and 0.7 for a metal's p."}, "notes": ["Our DFT code projects the states on free atoms' orbitals, made orthogonal by Löwdin's method, and our own script averages over energy, so counts and shares are approximate.", "A shell's centre is the mean energy of the middle 80% of its filled states, over all its element's atoms, and its marks are the means around their 10% and 90% points. Its count includes its share of the bonds, so a formally empty shell has one too.", "What a shell has below the lowest energy that is counted, as in the 2s bands of N, O and F, is left out, so its count can be short.", "Energies are from the valence-band top, and states are counted down to −12 eV. A shell may have gaps between its marks, so its centre is a mean and needn't be a level. Weight in a distant band can pull a mark far out, and the centre too.", "The shares of the highest filled and the lowest empty state are means over any states that are degenerate with them. Those within 0.3 eV can differ, since a flatter band nearby can outweigh that state.", "The rest of the states lies in shells that aren't named, such as most elements' outer s, or in no orbital, as between the atoms.", "These states are calculated without spin–orbit coupling, which would split Se 4p.", "The remaining notes are on the crystal's structure and ground state.", "In a crystal of molecules, the gap in r²SCAN+rVV10 was typically 35 to 45% narrower than by G₀W₀ in our tests."], "values": {"filled_shells": {"C 2p": {"electrons_per_atom": 2.8, "centre_eV": -4.13, "lower_mark_eV": -8.5, "upper_mark_eV": -1.1}, "H 1s": {"electrons_per_atom": 0.7, "centre_eV": -4.19, "lower_mark_eV": -9.2, "upper_mark_eV": -1.4}, "O 2p": {"electrons_per_atom": 4.6, "centre_eV": -2.93, "lower_mark_eV": -7.0, "upper_mark_eV": -0.3}, "Se 4p": {"electrons_per_atom": 2.8, "centre_eV": -4.34, "lower_mark_eV": -8.2, "upper_mark_eV": -1.0}}, "shares_within_0.3_eV_of_the_valence_band_top_percent": {"O 2p": 54, "C 2p": 33, "H 1s": 5, "Se 4p": 4, "the rest": 4}, "shares_within_0.3_eV_of_the_conduction_band_bottom_percent": {"C 2p": 68, "O 2p": 16, "H 1s": 6, "Se 4p": 3, "the rest": 7}, "shares_of_the_highest_filled_state_percent": {"O 2p": 53, "C 2p": 26, "Se 4p": 10, "H 1s": 4, "the rest": 8}, "shares_of_the_lowest_empty_state_percent": {"C 2p": 70, "O 2p": 17, "H 1s": 7, "Se 4p": 1, "the rest": 6}}, "structure": {"cell": {"a": 14.76, "b": 8.5, "c": 10.358, "beta": 112.37}, "sites": [["C", "8f", 0.047, 0.1788, 0.0241], ["C", "8f", 0.0469, 0.255, 0.5612], ["C", "8f", 0.0807, 0.2325, 0.6992], ["C", "8f", 0.1005, 0.3516, 0.4925], ["C", "8f", 0.1676, 0.3101, 0.8041], ["C", "8f", 0.1996, 0.4467, 0.7348], ["C", "8f", 0.2032, 0.3923, 0.5963], ["H", "8f", 0.0576, 0.4581, 0.4489], ["H", "8f", 0.1016, 0.2861, 0.4019], ["H", "8f", 0.1501, 0.3509, 0.892], ["H", "8f", 0.1478, 0.4556, 0.2169], ["H", "8f", 0.2276, 0.2255, 0.8479], ["H", "8f", 0.2372, 0.4806, 0.5525], ["H", "8f", 0.2286, 0.013, 0.1942], ["H", "8f", 0.2498, 0.2878, 0.616], ["O", "8f", 0.0865, 0.0957, 0.9509], ["O", "8f", 0.0853, 0.1917, 0.1509], ["Se", "4e", 0, 0.917, 0.25]], "relaxed_in": "r²SCAN+rVV10", "starting_structure": "a measured one from the Crystallography Open Database"}, "ground_state": {"method": "r²SCAN+rVV10", "program": "our DFT code", "energy_above_hull_meV_per_atom": 190, "magnetic_order": "none"}, "run_times": {"this_property": ["Our DFT code, r²SCAN+rVV10 single point with density of states (70 atoms, 48 k-points, 384-point k-mesh for the density of states): 2.2 min on 16 vCPUs (AMD EPYC)."]}}